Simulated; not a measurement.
{"formula": "HgZnO2", "space_group": "R-3m", "property": "electronic permittivity and Born charges", "method": {"name": "HSE06 perturbation theory, with the ions held, on the structure from r²SCAN", "program": "dft", "known_error": "In our tests of HSE06 on 19 crystals without moments, the electronic permittivity was typically 2% from the measured one, and at worst 35% too low."}, "notes": ["The indices and the reflectance, at normal incidence, hold well below the gap and above the vibrations, and the polarisability is by Clausius and Mossotti's relation. A single permittivity is a mean over directions, and the single index and the reflectance follow from the mean electronic permittivity. The principal indices are listed lowest first, and the birefringence is their spread.", "Tensors have x along a and y in the plane of a and b, and a Born tensor is that of the atom at its site's listed position, with a row for each direction of the field.", "The structure's stability wasn't tested in HSE06.", "The values leave out spin–orbit coupling.", "The remaining notes are on the crystal's structure and ground state.", "The gap of an oxide of Zn, Cd, In or tetravalent Sn in r²SCAN is often half the real one."], "caution": "Some of these results are doubtful; see the notes after them.", "values": {"electronic_permittivity": 5.4, "refractive_index": 2.32, "principal_refractive_indices": [2.204, 2.204, 2.545], "birefringence": 0.341, "reflectance_below_the_gap": 0.159, "electronic_polarisability_Å3_per_formula_unit": 7.64, "electronic_permittivity_tensor": [[4.86, 0, 0], [0, 4.86, 0], [0, 0, 6.48]], "born_charges_e": [{"site": "Hg", "mean": 1.41, "tensor": [[0.69, 0, 0], [0, 0.69, 0], [0, 0, 2.85]]}, {"site": "Zn", "mean": 2.62, "tensor": [[2.45, 0, 0], [0, 2.45, 0], [0, 0, 2.97]]}, {"site": "O", "mean": -2.02, "tensor": [[-1.57, 0, 0], [0, -1.57, 0], [0, 0, -2.91]]}]}, "structure": {"cell": {"a": 3.207, "c": 18.123}, "sites": [["Hg", "3a", 0, 0, 0], ["Zn", "3b", 0, 0, 0.5], ["O", "6c", 0, 0, 0.1095]], "relaxed_in": "r²SCAN", "starting_structure": "a calculated one from the Alexandria database"}, "ground_state": {"method": "r²SCAN", "program": "dft", "energy_above_hull_meV_per_atom": 58, "magnetic_order": "none"}, "notes_on_the_results": {"notes": ["Where the gap without exact exchange is narrow or closed, as it is here, HSE06's electronic permittivity can be far off."]}, "run_times": {"this_property": ["HSE06 single point (4 atoms, 196 k-points): 8 s on 16 vCPUs (AMD EPYC).", "HSE06 DFPT permittivity and Born charges with their ground state (4 atoms, 196 k-points, 256-point k-mesh for the field's response in a reduced basis, 2,376-point k-mesh for the sum of the electric susceptibility, 4×4×4 k-mesh for the exact exchange in that response): 9.2 min on 16 vCPUs (AMD EPYC).", "Together these used 2.5 vCPU-hours."]}}